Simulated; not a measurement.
{"formula": "Ba3Au2In4", "space_group": "C2/m", "property": "optical response and colour of a metal", "method": {"name": "r²SCAN", "program": "dft", "known_error": "In our tests on 21 metals, its reflectance near 633 nm missed the measured one by 4 percentage points in the median, but by 19 to 28 in copper, TiN and AuAl₂, and in an earlier test by 38 in VN."}, "notes": ["The spectrum is that of independent particles, without local fields or spin–orbit coupling. The free electrons' damping isn't calculated, but taken as 0.1 eV. The transitions between bands are smeared by 0.1 eV, and their lifetimes, which would smooth peaks and dips, are left out.", "A reflectance is a flat surface's at normal incidence, and the colour is that of its mirror reflection in daylight. They and ε are means over polarisations. The film is free-standing and has that mean ε, and the sunlight is AM1.5G. The sphere is far smaller than the wavelength, and a value for a range is a mean over photon energy. The dip is the lowest clear local minimum from 390 to 750 nm, and its place is only rough.", "r²SCAN puts the filled d bands of Au too high, so any transitions from them begin too low, in a true metal by some tenths of an eV.", "The lowest plasmon is taken as the first energy at which ε₁ rises through zero with an ε₂ under 2, or under 5 if that zero is sharp. The strongest peak of energy loss can lie far higher. Over 8 eV ε₁ often grazes zero, so the plasmon can be many eV wide, and another zero could have counted. Its energy hasn't been tested against measurement."], "structure": {"cell": {"a": 12.435, "b": 4.909, "c": 9.842, "beta": 111.12}, "sites": [["Ba", "2a", 0, 0, 0], ["Ba", "4i", 0.3137, 0, 0.3625], ["Au", "4i", 0.4017, 0, 0.7329], ["In", "4i", 0.0122, 0, 0.3509], ["In", "4i", 0.2525, 0, 0.9129]], "relaxed_in": "r²SCAN", "starting_structure": "a calculated one from the Alexandria database"}, "values": {"unscreened_plasma_energy_of_free_electrons_eV": 2.67, "least_unscreened_plasma_energy_over_polarisations_eV": 2.02, "polarisation_of_plasmon_and_onset": "in the direction in which the crystal conducts best", "lowest_plasmon_eV": 10.11, "interband_onset_eV": null, "reflectance_percent": {"450 nm": 47, "550 nm": 58, "633 nm": 58, "650 nm": 57}, "permittivity_at_633_nm": {"ε1": -2.9, "ε2": 21}, "dip_in_reflectance": {"wavelength_nm": 460, "reflectance_percent": 46}, "interband_ε2": {"0.5 eV": 42, "0.75 eV": 24, "1 eV": 24, "1.25 eV": 26, "1.5 eV": 24, "2 eV": 21, "3 eV": 12, "5 eV": 5.1}, "plasmonic_quality_−ε1/ε2_at_633_nm": 0.13, "colour_CIELAB": {"L*": 80, "a*": -1, "b*": 9, "C*": 9}, "sunlight_absorbed_by_an_opaque_piece_percent": 45, "daylight_through_a_10_nm_film_percent": 29, "width_of_hyperbolic_range_eV": 0.0, "absorption_of_a_small_sphere_in_water_um2_per_um3": {"400 to 700 nm": 21, "700 to 1350 nm": 5.4}, "mean_interband_ε2_from_800_to_2500_nm": 26}, "ground_state": {"method": "r²SCAN", "program": "dft", "energy_above_hull_meV_per_atom": 36, "magnetic_order": "none"}, "notes_on_the_results": {"notes": ["The free electrons' plasma energy is 2.67 eV (3.4 along b, 2.3 at 5° from c and 2.0 nearly perpendicular to the bc plane). The plasmon is given for light polarised in the direction in which the crystal conducts best. That polarisation's ε₁ first rises through zero at 0.94 eV, but with an ε₂ of 20 that is too damped to count as a plasmon. The lowest zero that is sharp, or has little loss, is the plasmon at 10.11 eV.", "For light polarised in the direction in which the crystal conducts best, the ε₂ of the transitions between bands is already over 1 at 0.3 eV, the lowest energy that is looked at, so no onset is given. A clear window, in which it stays under 1 just above the plasmon, is looked for only where the plasmon lies under 5 eV.", "At 633 nm, by axis, ε is −5.8 + 22i nearly perpendicular to the bc plane, −4.0 + 20i along b and 1.1 + 22i at 8° from c. Depending on the polarisation, the reflectance runs from 55 to 60%, a contrast of 5 points.", "The absorption of a small sphere of it in water has no strong, clear peak between 0.5 and 5 eV, but rises to 104 μm² per μm³ by 5 eV. The sphere's plasmon needs ε₁ near −3.5 and a small ε₂.", "From 0.33 eV to 0.94 eV, ε₁ is negative for one polarisation and positive for another, and that is the widest of several such stretches. But to count as hyperbolic it has to be larger in size than ε₂ in both, and no such range is 0.05 eV wide. Within that stretch it comes nearest at 0.74 eV, where ε is −13 + 26i along b and 13 + 25i nearly perpendicular to the bc plane."]}, "run_times": {"this_property": ["r²SCAN single point with independent-particle optics (9 atoms, 240 k-points, 152 bands, k·p interpolation between the k-points): 61 s on 16 vCPUs (AMD EPYC)."]}}